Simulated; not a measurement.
{"formula": "Zn2InO2(PO4)", "space_group": "C2/c", "property": "refractive index and optical absorption", "method": {"name": "r²SCAN by independent particles, moved to HSE06's gap, without excitons, local fields, phonons or spin–orbit coupling", "program": "dft", "known_error": "In our tests on 54 crystals with direct gaps over 1.2 eV, it missed the refractive index measured below the gap by 3% on average, while Abbe numbers were about a quarter too high, and absorption near the edge was often only half the measured."}, "notes": ["The remaining notes are on the crystal's structure and ground state.", "The gap in r²SCAN is typically 20 to 30% too narrow, by our tests."], "values": {"refractive_index_at_long_wavelengths": 1.8, "electronic_permittivity": 3.25, "refractive_index_at_589_nm": 1.83, "refractive_index_at_589_nm_by_polarisation": {"at 3° from c": 1.81, "along b": 1.82, "nearly perpendicular to the bc plane": 1.85}, "birefringence_at_long_wavelengths": 0.037, "birefringence_at_589_nm": 0.038, "abbe_number": 44, "onset_of_direct_absorption_at_1_per_μm_eV": 4.28, "onset_above_band_gap_eV": 0.21, "onset_of_direct_absorption_at_10_per_μm_eV": 5.67, "direct_absorption_at_589_nm_per_μm": 0, "efficiency_of_an_ideal_solar_cell_0.5_μm_thick_by_direct_absorption_percent": 0.0}, "structure": {"cell": {"a": 11.473, "b": 6.41, "c": 6.545, "beta": 105.05}, "sites": [["Zn", "8f", 0.2326, 0.0837, 0.1397], ["In", "4e", 0, 0.8083, 0.25], ["P", "4e", 0, 0.3308, 0.25], ["O", "8f", 0.039, 0.1817, 0.0942], ["O", "8f", 0.1018, 0.4732, 0.3688], ["O", "8f", 0.1861, 0.1319, 0.8147]], "relaxed_in": "r²SCAN", "starting_structure": "a calculated one from the Alexandria database"}, "ground_state": {"method": "r²SCAN", "program": "dft", "energy_above_hull_meV_per_atom": 36, "magnetic_order": "none"}, "notes_on_the_results": {"notes": ["Every transition is moved up by 1.27 eV, which makes the least direct gap 4.16 eV, as in HSE06. The band gap in HSE06 is 4.07 eV, and without phonons nothing is absorbed between the two.", "The transition across r²SCAN's least direct gap, at Γ, is allowed: its Kane energy 2|p|²/m is 1.03 eV, as a mean over polarisations.", "Some polarisation reaches 1 per μm at 4.17 eV, and at 5.19 eV all of them do, a spread of 1.02 eV. The first polarisation lies at 27° from c and the last at 11° from a, 89° apart.", "The onsets share the error of HSE06's gap. In our tests on crystals other than halides to which it gave 4 to 6 eV, HSE06 missed 14 measured band gaps by 0.4 eV on average, nearly always too narrow, and 28 edges of absorption by as much, either way."]}, "run_times": {"this_property": ["HSE06 single point with band energies (20 atoms, 48 k-points, bands at 3 k-points): 28 s on 16 vCPUs (AMD EPYC).", "r²SCAN single point with independent-particle optics, 2 runs (20 atoms, 72 k-points): 27 s (1 k-point for the optics, 30 empty bands) and 9.4 min (54 empty bands) on 4 vCPUs (AMD EPYC).", "Together these used 47 vCPU-minutes."]}}